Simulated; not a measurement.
{"formula": "C5H10", "space_group": "P2_1/c", "property": "refractive index and optical absorption", "method": {"name": "r²SCAN+rVV10 by independent particles, moved to HSE06's gap, without excitons, local fields, phonons or spin–orbit coupling", "program": "dft", "known_error": "In our tests on three crystals of molecules or rare-gas atoms the refractive index was 6 to 9% too high, partly because their relaxed cells are denser than the measured ones."}, "notes": ["The onsets rest on HSE06's gap, which is too narrow in such crystals, and leave out excitons, which lower a real edge and so take back much of that error, or reverse it. In our two tests, that gap lay 0.3 and 0.4 eV above the measured edge of absorption.", "Coordinates of k are in the reciprocal axes of the conventional cell.", "The remaining notes are on the crystal's structure and ground state.", "In a crystal of molecules, the gap in r²SCAN+rVV10 was typically 35 to 45% narrower than by G₀W₀ in our tests."], "caution": "The crystal's structure or ground state is in some doubt; see the notes after the results.", "values": {"refractive_index_at_long_wavelengths": 1.59, "electronic_permittivity": 2.53, "refractive_index_at_589_nm": 1.6, "birefringence_at_long_wavelengths": 0.004, "birefringence_at_589_nm": 0.004, "abbe_number": 72, "onset_of_direct_absorption_at_1_per_μm_eV": 8.65, "onset_above_band_gap_eV": 0.46, "onset_of_direct_absorption_at_10_per_μm_eV": 9.05, "direct_absorption_at_589_nm_per_μm": 0, "efficiency_of_an_ideal_solar_cell_0.5_μm_thick_by_direct_absorption_percent": 0.0}, "structure": {"cell": {"a": 9.385, "b": 5.19, "c": 9.784, "beta": 114.27}, "sites": [["C", "4e", 0.1431, 0.1387, 0.3384], ["C", "4e", 0.1678, 0.1339, 0.1932], ["C", "4e", 0.2432, 0.5864, 0.9337], ["C", "4e", 0.337, 0.044, 0.2455], ["C", "4e", 0.3464, 0.6758, 0.8536], ["H", "4e", 0.0201, 0.1223, 0.3185], ["H", "4e", 0.0905, 0.5093, 0.6159], ["H", "4e", 0.1438, 0.1812, 0.6348], ["H", "4e", 0.1698, 0.7431, 0.9426], ["H", "4e", 0.1853, 0.1781, 0.8964], ["H", "4e", 0.315, 0.5231, 0.0481], ["H", "4e", 0.2978, 0.6493, 0.2885], ["H", "4e", 0.3676, 0.5162, 0.654], ["H", "4e", 0.4165, 0.2007, 0.3055], ["H", "4e", 0.4659, 0.7211, 0.9317]], "relaxed_in": "r²SCAN+rVV10", "starting_structure": "a measured one from the Crystallography Open Database"}, "ground_state": {"method": "r²SCAN+rVV10", "program": "dft", "energy_above_hull_meV_per_atom": 54, "magnetic_order": "none"}, "notes_on_the_results": {"notes": ["Every transition is moved up by 1.12 eV, which makes the least direct gap 8.37 eV, as in HSE06. The band gap in HSE06 is 8.20 eV, and without phonons nothing is absorbed between the two.", "The transition across r²SCAN+rVV10's least direct gap, at a point near k = (0.06, 0, 0.06), is forbidden or nearly so: its Kane energy 2|p|²/m is under 0.01 eV. The first transition at that point whose mean Kane energy is 1 eV or more lies 0.87 eV higher.", "Some polarisation reaches 1 per μm at 8.61 eV, and at 8.88 eV all of them do, a spread of 0.28 eV. The first polarisation lies along b and the last at 10° from c, 90° apart.", "Up to 15 eV, the mean ε₂, smoothed by 0.1 eV, has peaks of 2.5 at 10.5 eV and 4.3 at 13.2 eV.", "The remaining notes are on the crystal's structure and ground state.", "Its volume ends 8% smaller than in the measured structure from which it began. The calculation leaves out thermal and zero-point expansion.", "Another structure of this formula, one from the Materials Project in space group Pnma, whose strongest bonds, judged by their lengths, form chains, lies 23 meV per atom below the crystal.", "Another structure of this formula, a measured one (COD 2208541) in space group P2_1/c too, made of separate C₆H₁₂ molecules, lies 6 meV per atom below the crystal."]}, "run_times": {"this_property": ["HSE06 single point with band energies (60 atoms, 12 k-points, bands at 6 k-points): 20 s on 16 vCPUs (Intel Xeon).", "r²SCAN+rVV10 single point with independent-particle optics (60 atoms, 48 k-points, 195 bands, k·p interpolation between the k-points): 53 s on 16 vCPUs (Intel Xeon).", "r²SCAN+rVV10 single point with independent-particle optics (60 atoms, 48 k-points, 1 k-point for the optics, 98 empty bands): 16 s on 16 vCPUs (AMD EPYC).", "Together these used 24 vCPU-minutes."]}}